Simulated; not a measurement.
{"material": "amorphous SiO₂/largely crystalline HfO₂ with an oxide layer of 75% Dy and 25% Ce", "family": "dipole layers between amorphous silica and largely crystalline hafnia", "design": {"dopant": "Ce", "codopant": "Dy", "share": 75}, "added_cations_1e14_per_cm2": {"Ce": 1.81, "Dy": 5.44}, "method": "Learned potentials made this structure. NEP89 quenched the two films, and PET-MAD relaxed them, and then, with every mass set to 25 u, melted the middle of the stack at 5000 K, held it at 3200 K for 4.5 ps, cooled it to 1400 K in 9 ps and then to 100 K, and relaxed it. r²SCAN in our DFT code at 500 eV (PAW, Γ point, dipole correction) then relaxed it for up to 12 steps, towards 0.12 eV/Å. Atoms tagged 0 stayed where the potentials put them, and those tagged 2 moved as one body. The undoped stacks' and crystalline oxides' values were calculated beforehand in our DFT code, with the same PAW files. A threshold shift is the vacuum step of a blank, which is the same stack with a layer of HfO₂, less this stack's. The learned potential is poor for open 4f shells, so it melted Y in place of Dy, and only the DFT relaxation tells the two apart. There Dy is trivalent, with its 4f electrons held in the core, so their levels are left out of the gap.", "check_against_measurements": "This method missed its check: for six elements, differences between mean shifts were 0.32 V off, where 0.25 was allowed and predicting no change gives 0.44. That supports a large change's direction, and not its size. The other quantities are unchecked. No measured shift was compared for Ce. Measured with Dy alone, in other stacks: about −0.25 V from a 1 nm cap, of which an unknown share reached the interface (Van Elshocht et al., Journal of Vacuum Science and Technology B 27, 209, 2009).", "limits": "There is no silicon channel, gate metal or fixed charge, and the layer was put at the interface by hand. The potentials have no explicit long-range electrostatics. PET-MAD's energies favour large dipoles more than r²SCAN's do, so it probably exaggerates differences between layers. The slab's free faces can set its gap. The melt's height is fixed by an assumed volume for each oxide, which the added thickness mostly repeats.", "note": "This is one small glass. Its step scatters from glass to glass by 0.6 to 1.2 V, depending on the layer, so only the mean of many is a prediction. A state's shares are as our DFT code divides it among the atoms, and another division would give other shares.", "caution": "Some of these results are doubtful; see the notes after them.", "zero_of_the_shifts": "The blank only adds HfO₂ to HfO₂, which should shift nothing, yet its vacuum step lies 0.26 ± 0.05 V from that of the stack with no layer, for an unknown cause. So the zero of these shifts is unsure by about that much, and those from the blank were mostly more negative than the measured ones.", "threshold_shift_of_all_cells_V": {"mean": -0.515, "standard_error": 0.065, "cells": 123, "mean_from_the_stack_with_no_layer": -0.246}, "r2SCAN": {"vacuum_step_hafnia_less_silica_eV": -1.32, "slab_gap_eV": 2.026, "highest_filled_state_shares": {"O": 0.96, "Si": 0.0, "Hf": 0.04, "Dy": 0.0, "Ce": 0.0}, "lowest_empty_state_shares": {"O": 0.05, "Si": 0.0, "Hf": 0.0, "Dy": 0.0, "Ce": 0.95}, "threshold_shift_V": -0.624, "largest_force_left_eV_per_angstrom": 0.339, "dopants": {"Ce": {"effective_coordination_number": 5.34, "oxygen_bond_angstrom": 2.213, "share_of_its_oxygens_on_Si": 0.08, "share_of_its_oxygens_on_Hf": 0.75}, "Dy": {"effective_coordination_number": 5.48, "oxygen_bond_angstrom": 2.28, "share_of_its_oxygens_on_Si": 0.39, "share_of_its_oxygens_on_Hf": 0.48}}, "Si_O_Si_bridges": 44, "oxygens_on_one_Si": 8, "O_O_bonds": 0}, "structure_from_the_learned_potentials": {"cell_angstrom": [10.5, 10.5, 29.0], "elements": "O O O O O Si Si O Si Si Si Si O O O O O O Si O O O Si O Si Si O Si Si O O O O O O Si O O O O Si O O O O Si Si Si O O O Si Si Si O O O O O O O Si O O O Si O O Si Si O O Hf Hf O Hf Hf O Hf O O O O O Hf O O O O Hf O O Hf Hf Hf Hf Hf O Hf O O Hf Hf O O O O O O O O Hf O O Hf O Hf O O O O O Hf O O Hf O O O O O Hf O O O O Hf O Hf O O O Hf O O O O O Dy O Ce O O Dy O O Dy Dy O O Dy Dy Ce O O", "tags": "111000101010110100111100010011000101110011101011010100111101110001110000212121122211121111122121111122212111222222222221211111122122211121121222111111111111111111111", "positions_angstrom": [[7.162, 0.81, 9.289], [1.033, 7.994, 9.254], [0.227, 6.351, 11.166], [3.056, 2.138, 5.138], [9.836, 2.84, 7.43], [6.588, 8.017, 8.387], [9.992, 7.29, 12.316], [6.633, 6.939, 7.183], [2.642, 8.214, 9.119], [5.746, 5.693, 6.695], [8.138, 3.771, 11.707], [9.728, 3.36, 5.876], [10.206, 0.965, 12.016], [5.83, 10.378, 13.737], [7.892, 8.933, 8.233], [1.665, 2.416, 11.872], [4.562, 0.267, 6.305], [6.863, 2.815, 7.37], [7.863, 6.483, 10.388], [9.7, 3.417, 11.327], [7.305, 2.37, 11.493], [6.557, 7.276, 9.838], [1.737, 2.535, 5.971], [1.404, 1.349, 7.047], [3.181, 6.99, 6.55], [0.13, 6.673, 9.537], [0.522, 5.616, 8.38], [4.098, 9.515, 7.172], [9.477, 10.062, 11.924], [3.516, 9.648, 12.603], [2.936, 9.624, 8.323], [5.341, 8.984, 8.061], [10.031, 4.957, 6.001], [7.452, 1.26, 18.177], [1.696, 6.51, 6.149], [0.256, 2.192, 11.141], [3.347, 8.091, 10.546], [2.606, 6.99, 12.818], [3.284, 7.019, 8.185], [5.412, 4.876, 8.056], [4.668, 0.312, 12.699], [0.458, 1.791, 9.573], [7.65, 4.908, 10.615], [1.871, 3.975, 6.74], [3.968, 1.732, 13.056], [6.883, 3.196, 5.776], [2.68, 5.507, 13.534], [2.693, 2.742, 13.069], [3.531, 8.483, 6.049], [3.137, 4.25, 12.617], [0.426, 2.668, 5.016], [3.645, 8.071, 12.133], [5.512, 3.273, 8.171], [0.095, 1.511, 8.003], [9.033, 6.803, 9.324], [0.005, 8.813, 12.066], [7.847, 4.342, 13.166], [1.234, 5.236, 14.217], [6.562, 4.777, 5.646], [5.394, 0.534, 11.231], [8.915, 9.869, 10.413], [8.369, 10.28, 8.958], [9.449, 0.382, 7.905], [4.343, 6.039, 5.97], [8.344, 2.953, 5.168], [6.335, 1.589, 10.445], [5.484, 2.739, 9.682], [5.108, 7.602, 12.571], [0.892, 5.282, 6.841], [4.426, 1.811, 5.928], [4.299, 2.592, 7.352], [5.72, 2.302, 5.08], [7.452, 1.784, 23.554], [0.391, 2.787, 19.85], [2.199, 0.64, 23.974], [0.487, 8.107, 19.816], [3.951, 1.79, 23.554], [5.724, 9.344, 20.335], [7.462, 8.482, 16.629], [2.196, 5.894, 23.982], [0.448, 3.044, 21.975], [9.199, 8.334, 23.923], [4.028, 6.76, 18.102], [6.972, 7.233, 15.078], [3.872, 2.806, 19.86], [5.703, 0.64, 23.977], [5.676, 4.114, 20.305], [9.196, 7.012, 20.012], [2.17, 9.49, 20.304], [5.412, 0.637, 17.758], [0.48, 4.068, 18.28], [0.446, 5.569, 22.167], [3.946, 7.044, 23.552], [2.109, 0.251, 18.657], [9.199, 9.701, 22.445], [5.718, 5.373, 18.565], [7.343, 8.029, 19.949], [5.643, 1.815, 16.142], [7.335, 2.66, 19.787], [0.486, 9.454, 18.287], [9.196, 5.892, 23.985], [0.448, 1.787, 23.555], [5.7, 9.705, 22.449], [2.164, 4.21, 20.264], [5.698, 5.896, 23.981], [0.574, 6.754, 18.109], [3.534, 1.68, 17.87], [2.158, 1.649, 20.113], [7.451, 0.319, 22.157], [5.698, 3.082, 23.929], [9.199, 3.078, 23.937], [2.198, 9.708, 22.445], [2.195, 8.335, 23.918], [0.448, 8.295, 21.965], [7.449, 7.041, 23.554], [0.448, 0.322, 22.159], [9.198, 4.451, 22.462], [7.458, 3.042, 21.976], [5.695, 8.336, 23.924], [2.216, 2.726, 14.646], [3.949, 8.296, 21.965], [8.82, 2.828, 15.386], [2.217, 5.474, 18.58], [8.592, 10.001, 16.092], [5.758, 9.378, 16.58], [9.221, 0.21, 18.596], [7.302, 6.795, 18.004], [7.453, 8.291, 21.967], [3.948, 5.568, 22.169], [2.597, 7.937, 15.707], [3.952, 0.322, 22.161], [5.698, 4.456, 22.459], [2.2, 3.081, 23.929], [7.374, 4.095, 18.369], [9.24, 4.152, 20.317], [9.155, 1.665, 20.028], [0.447, 7.043, 23.551], [5.502, 1.632, 19.653], [4.016, 8.194, 19.799], [9.197, 0.635, 23.975], [9.342, 9.544, 20.329], [7.45, 5.568, 22.168], [2.196, 4.454, 22.458], [3.95, 3.044, 21.972], [7.768, 9.239, 18.458], [0.417, 1.456, 18.149], [9.865, 7.095, 13.883], [2.161, 4.96, 16.622], [3.999, 3.526, 16.164], [3.983, 4.193, 18.378], [4.404, 7.219, 15.885], [5.676, 6.842, 20.011], [5.659, 5.05, 16.467], [0.704, 6.84, 15.622], [3.885, 5.494, 14.645], [8.342, 7.206, 11.809], [7.66, 4.846, 15.222], [6.927, 8.394, 13.216], [9.538, 5.402, 16.22], [8.362, 10.067, 13.084], [7.573, 1.067, 14.972], [0.434, 3.585, 15.829], [9.215, 5.45, 18.501], [3.852, 9.669, 18.358], [2.271, 7.005, 19.985]]}, "structure_after_r2SCAN": {"cell_angstrom": [10.5, 10.5, 29.0], "elements": "O O O O O Si Si O Si Si Si Si O O O O O O Si O O O Si O Si Si O Si Si O O O O O O Si O O O O Si O O O O Si Si Si O O O Si Si Si O O O O O O O Si O O O Si O O Si Si O O Hf Hf O Hf Hf O Hf O O O O O Hf O O O O Hf O O Hf Hf Hf Hf Hf O Hf O O Hf Hf O O O O O O O O Hf O O Hf O Hf O O O O O Hf O O Hf O O O O O Hf O O O O Hf O Hf O O O Hf O O O O O Dy O Ce O O Dy O O Dy Dy O O Dy Dy Ce O O", "tags": "111000101010110100111100010011000101110011101011010100111101110001110000212121122211121111122121111122212111222222222221211111122122211121121222111111111111111111111", "positions_angstrom": [[7.16, 0.851, 9.1], [1.066, 8.01, 9.257], [0.285, 6.338, 11.132], [3.056, 2.138, 5.138], [9.836, 2.84, 7.43], [6.588, 8.017, 8.387], [10.082, 7.309, 12.267], [6.633, 6.939, 7.183], [2.67, 8.221, 9.117], [5.746, 5.693, 6.695], [8.208, 3.727, 11.598], [9.728, 3.36, 5.876], [10.257, 1.003, 11.997], [5.842, 10.424, 13.517], [7.892, 8.933, 8.233], [1.758, 2.357, 11.752], [4.562, 0.267, 6.305], [6.863, 2.815, 7.37], [7.934, 6.481, 10.368], [9.789, 3.436, 11.253], [7.417, 2.314, 11.328], [6.608, 7.299, 9.867], [1.737, 2.535, 5.971], [1.404, 1.349, 7.047], [3.181, 6.99, 6.55], [0.17, 6.686, 9.522], [0.522, 5.616, 8.38], [4.098, 9.515, 7.172], [9.542, 10.098, 11.894], [3.464, 9.82, 12.438], [2.936, 9.624, 8.323], [5.341, 8.984, 8.061], [10.031, 4.957, 6.001], [8.034, 1.385, 17.562], [1.696, 6.51, 6.149], [0.322, 2.2, 11.091], [3.44, 8.115, 10.51], [2.555, 7.078, 12.708], [3.284, 7.019, 8.185], [5.412, 4.876, 8.056], [4.735, 0.376, 12.469], [0.495, 1.753, 9.548], [7.717, 4.901, 10.546], [1.871, 3.975, 6.74], [4.245, 1.92, 12.597], [6.883, 3.196, 5.776], [2.83, 5.512, 13.198], [2.928, 2.847, 12.735], [3.531, 8.483, 6.049], [3.159, 4.353, 12.116], [0.426, 2.668, 5.016], [3.596, 8.21, 12.114], [5.512, 3.273, 8.171], [0.095, 1.511, 8.003], [9.078, 6.858, 9.304], [0.047, 8.833, 11.923], [7.907, 4.228, 13.073], [1.446, 5.168, 13.962], [6.562, 4.777, 5.646], [5.521, 0.383, 11.009], [8.796, 9.953, 10.454], [8.355, 10.292, 8.929], [9.449, 0.382, 7.905], [4.343, 6.039, 5.97], [8.344, 2.953, 5.168], [6.387, 1.566, 10.318], [5.476, 2.744, 9.681], [5.003, 7.74, 12.719], [0.892, 5.282, 6.841], [4.426, 1.811, 5.928], [4.299, 2.592, 7.352], [5.72, 2.302, 5.08], [8.021, 1.831, 23.083], [0.953, 2.815, 19.385], [2.768, 0.688, 23.502], [1.046, 8.21, 19.364], [4.52, 1.838, 23.082], [6.273, 9.418, 19.876], [8.122, 8.587, 16.172], [2.765, 5.941, 23.51], [1.018, 3.091, 21.504], [9.768, 8.381, 23.452], [4.585, 6.865, 17.689], [7.169, 7.461, 14.737], [4.423, 2.877, 19.403], [6.273, 0.687, 23.506], [6.261, 4.19, 19.821], [9.738, 7.099, 19.6], [2.778, 9.565, 19.808], [5.961, 0.799, 17.289], [1.06, 4.16, 17.888], [1.015, 5.616, 21.695], [4.516, 7.091, 23.08], [2.702, 0.323, 18.152], [9.768, 9.749, 21.973], [6.23, 5.478, 18.128], [7.885, 8.106, 19.486], [6.17, 2.113, 15.735], [7.927, 2.755, 19.258], [1.103, 9.529, 17.814], [9.766, 5.939, 23.513], [1.017, 1.834, 23.083], [6.269, 9.752, 21.977], [2.74, 4.257, 19.83], [6.268, 5.943, 23.509], [1.09, 6.852, 17.715], [4.064, 1.8, 17.39], [2.728, 1.697, 19.635], [8.02, 0.366, 21.685], [6.267, 3.129, 23.457], [9.769, 3.126, 23.465], [2.767, 9.755, 21.974], [2.765, 8.382, 23.446], [1.017, 8.342, 21.493], [8.018, 7.088, 23.082], [1.017, 0.369, 21.687], [9.768, 4.498, 21.99], [8.027, 3.089, 21.504], [6.264, 8.384, 23.452], [2.657, 2.811, 14.358], [4.519, 8.343, 21.494], [9.345, 2.834, 15.153], [2.778, 5.574, 18.188], [9.453, 10.041, 15.899], [6.694, 9.883, 15.987], [9.806, 0.235, 18.022], [7.84, 6.898, 17.526], [8.023, 8.338, 21.496], [4.517, 5.615, 21.697], [3.087, 8.013, 15.342], [4.521, 0.369, 21.69], [6.268, 4.503, 21.987], [2.77, 3.129, 23.457], [7.9, 4.194, 17.803], [9.748, 4.173, 19.851], [9.705, 1.727, 19.463], [1.016, 7.09, 23.079], [6.094, 1.732, 19.162], [4.578, 8.287, 19.324], [9.767, 0.682, 23.503], [9.93, 9.616, 19.828], [8.02, 5.615, 21.696], [2.765, 4.502, 21.986], [4.52, 3.091, 21.5], [8.249, 9.348, 18.021], [1.02, 1.554, 17.632], [10.08, 7.152, 13.838], [2.684, 5.191, 16.22], [4.448, 3.584, 15.729], [4.505, 4.283, 17.942], [4.83, 7.119, 15.335], [6.238, 6.909, 19.583], [6.046, 5.174, 16.019], [1.193, 6.882, 15.343], [4.171, 5.406, 14.135], [8.425, 7.181, 11.795], [8.094, 4.684, 15.127], [6.926, 8.582, 12.912], [10.017, 5.406, 15.942], [8.515, 10.081, 13.132], [8.064, 1.086, 14.904], [0.89, 3.587, 15.577], [9.754, 5.546, 18.127], [4.49, 9.773, 17.842], [2.824, 7.085, 19.566]]}, "notes_on_the_results": {"known_limit": "Where our DFT code holds a lanthanide's 4f shell in the core, it uses pslibrary's PAW files with an added f projector. That projector was set by agreement with VASP, so a repeat in VASP isn't wholly independent. "}, "run_times": ["melt and quench of 2 cells with the learned potential PET-MAD, 64 runs (165 atoms): 2,135 to 6,013 s each on 4 vCPUs (AMD EPYC, Intel Xeon).", "r²SCAN relaxation in our DFT code, 128 runs (165 atoms): 300 to 4,334 s each on 16 vCPUs (AMD EPYC, Intel Xeon).", "HSE06 single point in our DFT code, 4 runs (165 atoms): 596 to 1,143 s each on 16 vCPUs (AMD EPYC, Intel Xeon)."]}